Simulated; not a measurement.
{"formula": "WTe2", "space_group": "Pmn2_1", "property": "relaxed structure and ground state", "method": {"name": "rVV10", "program": "VASP 6.6.1", "in_general": "The crystal is relaxed with density functional theory in VASP, a plane-wave PAW code, using rVV10, a nonlocal van der Waals functional, with spin. DFT starts from a learned potential's guess (PET-MAD or PET-OMat) where that lies near the starting structure, and from the starting structure too where the guess goes far. A few collinear magnetic orders are tried wherever a moment survives, and the relaxation keeps the starting symmetry unless such an order lowers it. All this is at 0 K, for perfectly ordered crystals, without zero-point energy, spin–orbit coupling or a Hubbard U. VASP gives the energies, forces and stresses, and our own optimiser moves the atoms and the cell, with the stress corrected for the finite cutoff."}, "structure": {"cell": {"a": 3.568, "b": 6.374, "c": 14.376}, "sites": [["W", "2a", 0, 0.0566, 0], ["W", "2a", 0, 0.5904, 0.4841], ["Te", "2a", 0, 0.1923, 0.389], ["Te", "2a", 0, 0.3127, 0.8443], ["Te", "2a", 0, 0.6583, 0.095], ["Te", "2a", 0, 0.8455, 0.6398]], "relaxed_in": "rVV10", "starting_structure": "a calculated one from the Materials Project", "before_relaxation": {"space_group": "Pmn2_1", "cell": {"a": 3.519, "b": 6.302, "c": 15.006}, "sites": [["W", "2a", 0, 0.044, 0], ["W", "2a", 0, 0.6004, 0.4856], ["Te", "2a", 0, 0.2042, 0.3955], ["Te", "2a", 0, 0.3027, 0.8545], ["Te", "2a", 0, 0.648, 0.0901], ["Te", "2a", 0, 0.8577, 0.6312]]}}, "values": {"volume_Å3_per_atom": 27.24, "density_g_per_cm3": 8.92, "formation_energy_eV_per_atom": 0.007, "band_gap_eV": 0.0, "magnetic_order": "none"}, "notes_on_the_results": {"notes": ["Relaxed WTe₂: space group Pmn2_1, 12 atoms in the primitive cell, 27.24 Å³ per atom, 8.92 g/cm³", "Neighbours: W1 has 6 Te at 2.76 to 2.88 Å and 2 W at 2.88 Å [WTe₆ octahedron, angles 77 to 117°]. W2 has 6 Te at 2.76 to 2.88 Å and 2 W at 2.88 Å [WTe₆ octahedron, angles 77 to 117°]. Te1 has 3 W (2 at 2.87 and 1 at 2.88 Å). Te2 has 3 W (2 at 2.76 and 1 at 2.77 Å). Te3 has 3 W (2 at 2.87 and 1 at 2.88 Å). Te4 has 3 W (2 at 2.76 and 1 at 2.77 Å).", "The strongest bonds, judged by their lengths, form layers, and the shortest contact between those is Te–Te at 4.01 Å.", "Formation energy: 0.007 eV per atom, from bcc W (space group Im-3m) and trigonal Te (space group P3_121).", "Magnetism: no moments. No lower state came from starting with parallel spins.", "Band gap (rVV10): none, as the valence and conduction bands overlap, by at least 0.15 eV. The density of states at the Fermi level, averaged over about 0.1 eV, is 0.18 per eV per atom."]}, "run_times": {"this_calculation": ["VASP, rVV10 single point, 3 runs (12 atoms, light settings): from 64 s (16 k-points, spin-polarised) to 1.8 min (80 k-points, spin-polarised) on 16 vCPUs, summing to 4.2 min.", "The learned potential PET-OMat, finite-difference Hessian to precondition DFT's relaxation, 3 runs (12 atoms): 8 to 14 s each on 4 vCPUs (AMD EPYC), summing to 32 s.", "VASP, rVV10 relaxation, 3 runs (12 atoms): from 4.4 min (144 k-points, 3 steps) to 9.9 min (56 k-points, 10 steps) on 16 vCPUs, summing to 20 min.", "VASP, rVV10 single point with band energies (12 atoms, 140 k-points, bands at 370 k-points): 6.8 min on 16 vCPUs (AMD EPYC).", "Together these used 8.2 vCPU-hours."]}}